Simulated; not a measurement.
{"formula": "Na2ZnCoF7", "space_group": "Imma", "property": "effective masses", "method": {"name": "r²SCAN+U without spin–orbit coupling or phonons, as the bare bands' conductivity masses, averaged over each edge's carriers at 300 K", "program": "The DFT code and BoltzTraP2 26.3.1"}, "notes": ["A carrier's mass is the harmonic mean over directions.", "The distance to the next band is the least at one k-point, among the states within 0.1 eV of the edge.", "The moments are held in their order, which a real crystal may have lost at 300 K. Another order, even of nearly the same energy, can halve or double a heavy mass.", "Values are capped at 50 mₑ. A heavier mass is only rough, and the interpolation's noise can make it far too light.", "These masses can depend strongly on the U, and with the same U two codes differed by a quarter in one of our tests. Real carriers in such a crystal may hop as small polarons, which are left out.", "The remaining notes are on the crystal's structure and ground state.", "In our tests on five chlorides and bromides, the gap in r²SCAN with a U was up to 1.5 eV too narrow. We have tested no fluoride, whose gap may be several eV too narrow.", "r²SCAN+U can choose the wrong magnetic order, or give one to a crystal that really has none."], "caution": "Some of these results are doubtful; see the notes after them.", "structure": {"cell": {"a": 7.204, "b": 10.3, "c": 7.384}, "sites": [["Na", "4a", 0, 0, 0], ["Na", "4c", 0.25, 0.25, 0.25], ["Zn", "4d", 0.25, 0.25, 0.75], ["Co", "4b", 0, 0, 0.5], ["F", "4e", 0, 0.25, 0.8549], ["F", "8h", 0, 0.0898, 0.2715], ["F", "16j", 0.2002, 0.1157, 0.558]], "relaxed_in": "r²SCAN+U (U = 2.3 eV on Co)", "starting_structure": "a guess, made by putting other elements into another crystal's structure, and relaxing or resizing it with learned potentials"}, "values": {"electron_mass_mₑ": 38, "electron_masses_by_direction_mₑ": {"along a": 24, "along c": 27, "along b": "over 50"}, "electron_density_of_states_mass_mₑ": 21, "effective_density_of_conduction_states_at_300_K_per_cm3": 2.4e+21, "distance_to_the_next_conduction_band_of_its_spin_eV": 0.0, "hole_mass_mₑ": 2.6, "hole_masses_by_direction_mₑ": {"along a": 1.1, "along c": 6.8, "along b": 20}, "hole_density_of_states_mass_mₑ": 3.3, "effective_density_of_valence_states_at_300_K_per_cm3": 1.5e+20, "distance_to_the_next_valence_band_of_its_spin_eV": 0.03}, "ground_state": {"method": "r²SCAN+U", "program": "dft", "energy_above_hull_meV_per_atom": 11, "magnetic_order": "antiferromagnetic"}, "notes_on_the_results": {"notes": ["Electrons: 24.5 mₑ along a, 26.9 along c and over 2600 along b, with a harmonic mean of 38.3. Their density-of-states mass, with all bands and valleys, is 20.6 mₑ. At the edge's own wavevector, the next band of its spin lies 0.11 eV higher. Among the states within 0.1 eV of the edge, that vertical distance falls to zero.", "The gap of these bands, 1.56 eV, is well under HSE06's, 3.38, but HSE06 can overstate the gaps of such compounds, so either may be the nearer.", "The magnetic cell is twice as large as the crystal's primitive cell. That folds the bands, so the next band can be the same one, brought from another wavevector."], "on_the_method": {"known_error": "We have no test on magnets or on bands as narrow as its electrons', whose masses depend strongly on the functional and the U, and whose real carriers often hop as small polarons."}}, "run_times": {"this_property": ["r²SCAN+U single point with band energies, 9 runs (44 atoms, 72 k-points, spin-polarised): from 31 s (bands at 1 k-point) to 8.2 min (bands at 160 k-points) on 16 vCPUs (Intel Xeon), summing to 24 min.", "BoltzTraP2, band interpolation and Boltzmann transport (44 atoms, 12 bands, 484 irreducible k-points): 6 s on 4 vCPUs (AMD EPYC).", "Together these used 6.4 vCPU-hours."]}}